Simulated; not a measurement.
{"material": "amorphous Ta₆₁Si₈Te₃₁ oxide", "family": "optical oxide films and glasses", "design": {"base": "Ta", "second": "Te", "second_percent": 31, "third": "Si", "third_percent": 8, "fourth": null, "fourth_percent": 0}, "nominal_atomic_percent": {"O": 69.74, "Si": 2.42, "Ta": 18.46, "Te": 9.38}, "method": "One cell of this glass, which learned potentials quenched from the melt and DFT then relaxed. One cell's values scatter about the glass's. Springs kept the hot anions from pairing. So fast a quench leaves more disorder than a real glass has, and the composition may really crystallise or unmix. VASP then calculated the cells in r²SCAN+rVV10 at one k-point, without spin. A cell counts as relaxed if no force is over 0.15 eV/Å. A learned potential proposes how the ions follow a strain or a field, and directions in which it slides are pinned. That can leave one cell's modulus a fifth too high. The moduli are Voigt's averages, an upper bound. Neighbours are counted within 1.32 times the cation's usual distance to its three nearest anions, and their means are over the cations. The mean bond length averages each kind of bond's median. The formation energy is from the elements' crystals and molecules, whose runs had their own cutoff and k-meshes, with no correction. The electrons' responses are plain r²SCAN's. The spectrum is of independent electrons on a finer mesh, with the empty bands raised by HSE06's shift. Tauc's line is fitted where α is 30,000 to 200,000 per cm, and no gap is given where it ends well below the cells' lowest transitions. The index is at 633 nm, from ε∞ in a finite field, with that spectrum's dispersion.", "check_against_measurements": {"summary": "Against measurements on dense films and bulk glasses of oxides and oxynitrides, this method's mean error, and its root-mean-square error in a change, were: density 1% low and 5% (45 cases); Young's modulus 18% low and 21% (29 cases); index 1% high and 3% (34 cases); dielectric constant κ 3% low and 37% (76 cases); Tauc gap 13% low and 23% (31 cases, and 1 with no value). Over amorphous materials of all sorts, they were 1% high and 2% for 50 bond lengths, and 1% high and 13% for 53 coordination numbers. No formation energy or thermal conductivity was compared.", "properties": {"density": {"bar": "met", "least_change_taken_as_resolved": "12%"}, "Young's modulus": {"bar": "missed, with an error in a change of 21% (23% among films), against a bar of 11% and 64% for predicting no change", "least_change_taken_as_resolved": "26%"}, "refractive index": {"bar": "missed, with an error in a change of 4.1% among films, against a bar of 3.5% and 19% for predicting no change", "least_change_taken_as_resolved": "7%"}, "dielectric constant κ": {"bar": "missed, with an error in a change of 37% (45% among films), against a bar of 15% and 90% for predicting no change", "least_change_taken_as_resolved": "57%"}, "Tauc gap": {"bar": "missed, with an error in a change of 23%, against a bar of 9% and 39% for predicting no change", "least_change_taken_as_resolved": "26%"}, "mean bond length": {"bar": "missed, with an error in a change of 2.7% among films, against a bar of 2% and 22% for predicting no change", "least_change_taken_as_resolved": "4%"}, "mean coordination number": {"bar": "missed, with an error in a change of 13% (15% among films), against a bar of 10% and 69% for predicting no change", "least_change_taken_as_resolved": "17%"}}}, "atoms_in_the_cell": {"O": 69, "Si": 2, "Ta": 18, "Te": 10}, "density_g_per_cm3": 6.495, "youngs_modulus_gpa": 81.061, "mean_coordination": 5.067, "mean_bond_length_angstrom": 1.948, "formation_energy_ev_per_atom": -2.434, "static_dielectric_constant": 16.008, "refractive_index": 2.074, "tauc_gap_ev": 4.202, "bulk_modulus_gpa": 58.765, "shear_modulus_gpa": 31.912, "electronic_dielectric_constant": 4.11, "hse06_gap_between_levels_at_gamma_ev": 4.491, "failures": [], "structure_from_the_learned_potential": {"cubic_cell_side_angstrom": 11.389, "positions_angstrom": {"O": [[1.233, 2.274, 7.322], [10.471, 0.014, 3.018], [3.718, 6.12, 0.226], [7.276, 7.431, 5.837], [8.39, 7.463, 1.866], [5.114, 1.09, 9.742], [9.354, 1.964, 7.681], [5.75, 6.261, 2.496], [6.797, 0.067, 4.555], [2.446, 7.048, 6.231], [0.941, 9.471, 8.334], [7.133, 0.183, 7.612], [5.188, 9.391, 7.115], [9.765, 6.497, 6.691], [8.431, 7.76, 10.326], [6.367, 6.886, 11.35], [0.477, 0.857, 9.664], [9.718, 2.288, 10.519], [0.659, 5.469, 4.966], [2.8, 9.583, 6.635], [5.877, 4.98, 9.882], [4.91, 6.668, 6.692], [10.833, 0.419, 0.576], [6.078, 3.836, 3.916], [0.906, 2.243, 1.73], [7.702, 10.966, 2.272], [1.448, 11.038, 2.378], [1.1, 5.097, 0.45], [9.508, 6.946, 4.277], [8.729, 9.588, 4.69], [9.875, 4.494, 3.466], [6.936, 2.767, 10.869], [1.221, 8.668, 1.58], [7.303, 5.595, 7.799], [1.524, 9.302, 4.44], [8.476, 9.154, 7.541], [3.448, 9.548, 0.887], [3.878, 4.088, 2.099], [8.303, 4.34, 5.322], [6.657, 2.857, 8.093], [10.754, 6.409, 1.885], [6.474, 7.72, 8.463], [0.704, 9.895, 10.948], [9.419, 0.83, 5.477], [1.521, 2.964, 10.145], [5.429, 11.235, 1.03], [6.221, 10.048, 9.87], [3.418, 9.659, 9.801], [4.003, 10.494, 3.497], [3.419, 4.541, 4.89], [3.5, 7.737, 3.117], [8.318, 1.978, 3.412], [2.377, 5.635, 9.169], [10.412, 8.852, 2.804], [9.612, 9.55, 0.452], [3.763, 2.999, 8.351], [10.672, 3.731, 6.495], [10.938, 8.811, 6.096], [10.432, 3.65, 0.906], [6.055, 9.057, 2.837], [0.894, 0.294, 5.265], [11.187, 11.341, 7.335], [11.295, 2.382, 4.476], [7.908, 4.203, 1.636], [4.081, 3.554, 10.866], [2.921, 0.698, 11.126], [2.653, 2.05, 3.879], [8.659, 5.031, 10.237], [5.106, 1.577, 3.046]], "Si": [[9.768, 7.389, 2.744], [6.488, 6.772, 7.061]], "Ta": [[7.289, 6.27, 9.659], [9.106, 8.243, 5.971], [2.558, 4.756, 10.69], [4.376, 11.069, 10.886], [10.069, 5.134, 5.442], [11.132, 10.092, 1.554], [10.929, 1.762, 6.328], [5.78, 11.177, 2.939], [2.573, 9.428, 2.923], [8.673, 11.32, 3.868], [8.539, 3.548, 11.329], [1.032, 1.294, 3.425], [5.397, 2.926, 9.539], [7.949, 3.719, 3.516], [0.973, 9.985, 6.225], [4.26, 3.213, 3.592], [6.711, 9.793, 8.147], [0.044, 2.002, 11.337]], "Te": [[2.127, 5.151, 6.14], [11.05, 10.548, 9.197], [5.363, 5.353, 0.758], [0.137, 4.686, 2.145], [7.684, 1.835, 6.825], [7.871, 8.724, 0.502], [2.25, 8.68, 11.06], [5.306, 7.605, 3.723], [3.667, 8.091, 7.498], [2.339, 1.727, 8.776]]}}, "structure_relaxed_by_dft": {"cubic_cell_side_angstrom": 11.333, "positions_angstrom": {"O": [[1.251, 2.258, 7.27], [10.423, 0.034, 2.98], [3.725, 6.117, 0.206], [7.22, 7.367, 5.811], [8.333, 7.449, 1.868], [5.086, 1.076, 9.683], [9.271, 1.969, 7.618], [5.736, 6.26, 2.494], [6.756, 0.085, 4.54], [2.433, 7.031, 6.212], [0.893, 9.4, 8.302], [7.076, 0.199, 7.578], [5.156, 9.311, 7.071], [9.708, 6.461, 6.685], [8.395, 7.755, 10.301], [6.363, 6.856, 11.318], [0.531, 0.822, 9.601], [9.755, 2.297, 10.411], [0.671, 5.462, 4.955], [2.788, 9.531, 6.632], [5.88, 4.96, 9.887], [4.856, 6.6, 6.714], [10.797, 0.429, 0.547], [6.041, 3.83, 3.859], [0.947, 2.228, 1.724], [7.647, 10.904, 2.238], [1.441, 10.961, 2.366], [1.098, 5.066, 0.421], [9.463, 6.902, 4.259], [8.663, 9.529, 4.64], [9.857, 4.471, 3.448], [6.938, 2.727, 10.799], [1.213, 8.594, 1.549], [7.266, 5.532, 7.778], [1.51, 9.231, 4.438], [8.439, 9.124, 7.505], [3.42, 9.478, 0.868], [3.753, 4.075, 2.093], [8.269, 4.296, 5.297], [6.612, 2.857, 8.005], [10.686, 6.369, 1.847], [6.459, 7.676, 8.432], [0.687, 9.821, 10.887], [9.352, 0.831, 5.442], [1.547, 2.956, 10.034], [5.398, 11.174, 1.019], [6.164, 9.986, 9.839], [3.346, 9.625, 9.747], [3.964, 10.422, 3.497], [3.406, 4.556, 4.901], [3.474, 7.655, 3.101], [8.285, 1.97, 3.34], [2.394, 5.642, 9.082], [10.381, 8.816, 2.793], [9.517, 9.538, 0.463], [3.764, 2.988, 8.286], [10.652, 3.729, 6.522], [10.867, 8.761, 6.061], [10.422, 3.614, 0.919], [6.005, 9.005, 2.889], [0.876, 0.289, 5.246], [11.114, 11.285, 7.314], [11.215, 2.387, 4.463], [7.912, 4.225, 1.591], [4.065, 3.536, 10.8], [2.882, 0.732, 11.094], [2.624, 2.048, 3.921], [8.681, 5.006, 10.166], [5.047, 1.568, 3.029]], "Si": [[9.721, 7.358, 2.724], [6.442, 6.705, 7.046]], "Ta": [[7.305, 6.245, 9.624], [9.047, 8.191, 5.936], [2.564, 4.751, 10.608], [4.321, 11.015, 10.84], [10.027, 5.102, 5.434], [11.079, 10.047, 1.52], [10.866, 1.765, 6.305], [5.721, 11.12, 2.935], [2.541, 9.347, 2.912], [8.624, 11.263, 3.833], [8.555, 3.516, 11.249], [1.015, 1.277, 3.42], [5.407, 2.911, 9.494], [7.916, 3.717, 3.464], [0.96, 9.927, 6.218], [4.2, 3.221, 3.581], [6.666, 9.745, 8.11], [0.122, 2.004, 11.262]], "Te": [[2.111, 5.137, 6.146], [10.974, 10.507, 9.16], [5.357, 5.345, 0.761], [0.16, 4.68, 2.143], [7.613, 1.821, 6.744], [7.793, 8.706, 0.526], [2.225, 8.601, 10.991], [5.255, 7.548, 3.751], [3.631, 8.036, 7.494], [2.371, 1.707, 8.688]]}}, "run_times": ["melt and quench on the learned potential PET-MAD-S 1.6 (with VASP's single points, to correct its pressure), 6 runs (96 to 99 atoms): 4,066 to 9,352 s each on 4 vCPUs (AMD EPYC, Intel Xeon).", "r²SCAN+rVV10 relaxation in VASP, 6 runs (96 to 99 atoms): 430 to 2,447 s each on 16 vCPUs (AMD EPYC, Intel Xeon).", "r²SCAN response to a field in VASP, 4 runs (96 to 99 atoms): 2,905 to 3,627 s each on 16 vCPUs (AMD EPYC).", "r²SCAN response to a field in VASP (again, by damped steps, as the Born charges had missed their sum rule), 2 runs (96 to 99 atoms): 2,623 to 4,790 s each on 16 vCPUs (AMD EPYC, Intel Xeon).", "r²SCAN+rVV10 force constants in VASP, 4 runs (96 to 99 atoms): 517 to 729 s each on 16 vCPUs (AMD EPYC, Intel Xeon).", "r²SCAN+rVV10 elastic constants in VASP, 6 runs (96 to 99 atoms): 1,337 to 2,616 s each on 16 vCPUs (AMD EPYC, Intel Xeon).", "HSE06 levels in VASP, 4 runs (96 to 99 atoms): 247 to 307 s each on 16 vCPUs (AMD EPYC).", "r²SCAN optical spectrum in VASP, 4 runs (96 to 99 atoms): 807 to 936 s each on 16 vCPUs (AMD EPYC)."]}